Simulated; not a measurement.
{"formula": "RbPbSb", "space_group": "P6_3mc", "property": "orbital make-up of the electronic states", "method": {"name": "r²SCAN+rVV10, with Löwdin's projections of the states", "program": "our DFT code", "known_error": "In our tests on 61 crystals, our DFT code and VASP agreed within 0.05 eV on a centre and 1 point on a share nine times in ten, but another choice of orbitals often changes a share by 10 to 60% of itself, and typically moves a centre by 0.1 eV, or by 0.3 for an early metal's d and 0.7 for a metal's p."}, "notes": ["Our DFT code projects the states on free atoms' orbitals, made orthogonal by Löwdin's method, and our own script averages over energy, so counts and shares are approximate.", "A shell's centre is the mean energy of the middle 80% of its filled states, over all its element's atoms, and its marks are the means around their 10% and 90% points. Its count includes its share of the bonds, so a formally empty shell has one too.", "Energies are from the valence-band top, and states are counted down to −17 eV. A shell may have gaps between its marks, so its centre is a mean and needn't be a level. Weight in a distant band can pull a mark far out, and the centre too.", "The shares of the highest filled and the lowest empty state are means over any states that are degenerate with them. Those within 0.3 eV can differ, since a flatter band nearby can outweigh that state.", "The rest of the states lies in shells that aren't named, such as most elements' outer s, or in no orbital, as between the atoms. Most metals' empty p shells aren't projected on, so their neighbours' counts and shares take in part of that weight.", "These states are calculated without spin–orbit coupling, which would split Pb 6p, Rb 4p and Sb 5p, and could mix or swap the make-up of the band edges.", "The remaining notes are on the crystal's structure and ground state.", "The ground state's two gaps alone don't show whether spin–orbit coupling has inverted the bands.", "Without spin–orbit coupling, the gap in r²SCAN+rVV10 of a compound of Pb, Bi or Po can be far wider than the real one, as it is in PbTe and Bi₂Te₃.", "With spin–orbit coupling a gap in r²SCAN+rVV10 is usually too narrow, unless the bands are inverted, so it needn't be nearer the real one than the gap without."], "structure": {"cell": {"a": 4.569, "c": 13.174}, "sites": [["Rb", "2b", "1/3", "2/3", 0], ["Pb", "2a", 0, 0, 0.2063], ["Sb", "2b", "1/3", "2/3", 0.315]], "relaxed_in": "r²SCAN+rVV10", "starting_structure": "a calculated one, made by putting other elements into a structure from the Materials Project or the Crystallography Open Database and relaxing it with the learned potential PET-OMat"}, "values": {"filled_shells": {"Rb 4p": {"electrons_per_atom": 6.0, "centre_eV": -12.35, "lower_mark_eV": -12.5, "upper_mark_eV": -12.3}, "Pb 6s": {"electrons_per_atom": 1.8, "centre_eV": -8.39, "lower_mark_eV": -10.5, "upper_mark_eV": -4.8}, "Pb 6p": {"electrons_per_atom": 2.5, "centre_eV": -2.32, "lower_mark_eV": null, "upper_mark_eV": -0.9}, "Sb 5s": {"electrons_per_atom": 1.7, "centre_eV": -8.78, "lower_mark_eV": -10.6, "upper_mark_eV": -6.1}, "Sb 5p": {"electrons_per_atom": 3.7, "centre_eV": -1.95, "lower_mark_eV": -5.3, "upper_mark_eV": -0.8}}, "shares_within_0.3_eV_of_the_valence_band_top_percent": {"Sb 5p": 64, "Pb 6p": 19, "Pb 6s": 8, "Sb 5s": 1, "the rest": 8}, "shares_within_0.3_eV_of_the_conduction_band_bottom_percent": {"Pb 6p": 41, "Sb 5p": 22, "Sb 5s": 9, "Pb 6s": 7, "the rest": 20}, "shares_of_the_highest_filled_state_percent": {"Sb 5p": 71, "Pb 6p": 13, "Pb 6s": 10, "the rest": 6}, "shares_of_the_lowest_empty_state_percent": {"Pb 6p": 55, "Sb 5p": 21, "Sb 5s": 12, "the rest": 12}}, "ground_state": {"method": "r²SCAN+rVV10", "program": "our DFT code", "energy_above_hull_meV_per_atom": 0, "magnetic_order": "none"}, "notes_on_the_results": {"notes": ["Part of Pb 6p lies far down, among the s bands, which pull its lower mark down to −7.3 eV, so that isn't given as a value.", "The highest energy at which Rb 4p holds most of the states is −12.20 eV, and the next band begins 1.10 eV above that."]}, "run_times": {"this_property": ["Our DFT code, r²SCAN+rVV10 single point with density of states (6 atoms, 192 k-points, 980-point k-mesh for the density of states): 19 s on 16 vCPUs (Intel Xeon)."]}}